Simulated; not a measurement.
{"formula": "Zr2Pd2SnGe", "space_group": "Pm", "property": "Bader charges", "method": {"name": "r²SCAN, with Bader's analysis of the density", "program": "our DFT code", "known_error": "In our tests on over 100 crystals, our DFT code's and VASP's mean charges of an element differed by 0.01 e in the median, and by about 0.3 e at most, in perchlorates, where our DFT code's match a calculation with all the electrons."}, "notes": ["Sites are numbered by element in the order of the structure's list, and are given only where an element's atoms differ by 0.05 e or more.", "A Bader charge is not an oxidation state: in a salt it's usually smaller, and in an alloy it also counts how the atoms share the space.", "Our own script averages the atoms' charges, and gives any maximum of the density on a bond between two like atoms of a non-metal or metalloid to those atoms.", "The values leave out spin–orbit coupling.", "The remaining notes are on the crystal's structure and ground state.", "In an intermetallic compound, boride, carbide or silicide of a transition metal, the gap in r²SCAN can be too wide as well as too narrow."], "structure": {"cell": {"a": 10.823, "b": 4.418, "c": 10.827, "beta": 109.5}, "sites": [["Zr", "1a", 0, 0, 0], ["Zr", "1a", 0.2431, 0, 0.7516], ["Zr", "1a", 0.493, 0, 0.4883], ["Zr", "1a", 0.7481, 0, 0.247], ["Zr", "1b", 0.1201, 0.5, 0.3653], ["Zr", "1b", 0.3687, 0.5, 0.1227], ["Zr", "1b", 0.6269, 0.5, 0.8771], ["Zr", "1b", 0.8685, 0.5, 0.6212], ["Pd", "1a", 0.2431, 0, 0.9991], ["Pd", "1a", 0.4964, 0, 0.7467], ["Pd", "1a", 0.7402, 0, 0.4911], ["Pd", "1a", 0.9966, 0, 0.2426], ["Pd", "1b", 0.1197, 0.5, 0.6264], ["Pd", "1b", 0.3689, 0.5, 0.3655], ["Pd", "1b", 0.6263, 0.5, 0.1281], ["Pd", "1b", 0.8782, 0.5, 0.8777], ["Sn", "1a", 0.4967, 0, 0.9983], ["Sn", "1a", 0.7467, 0, 0.7469], ["Sn", "1a", 0.996, 0, 0.4962], ["Sn", "1b", 0.3704, 0.5, 0.6211], ["Ge", "1a", 0.2452, 0, 0.2455], ["Ge", "1b", 0.1212, 0.5, 0.8733], ["Ge", "1b", 0.6201, 0.5, 0.3704], ["Ge", "1b", 0.8725, 0.5, 0.1223]], "relaxed_in": "r²SCAN", "starting_structure": "a calculated one from the Open Quantum Materials Database"}, "values": {"mean_charges_e": {"Zr": 1.7, "Pd": -1.34, "Sn": -0.23, "Ge": -0.48}, "charges_of_unlike_sites_e": {"Zr1": 1.73, "Zr2": 1.69, "Zr3": 1.7, "Zr4": 1.71, "Zr5": 1.7, "Zr6": 1.71, "Zr7": 1.67, "Zr8": 1.68, "Pd1": -1.29, "Pd2": -1.45, "Pd3": -1.34, "Pd4": -1.29, "Pd5": -1.39, "Pd6": -1.29, "Pd7": -1.34, "Pd8": -1.34, "Sn1": -0.25, "Sn2": -0.24, "Sn3": -0.24, "Sn4": -0.2}, "mean_basin_volumes_Å3": {"Zr": 15.1, "Pd": 22.4, "Sn": 24.9, "Ge": 22.2}}, "ground_state": {"method": "r²SCAN", "program": "our DFT code", "energy_above_hull_meV_per_atom": 64, "magnetic_order": "none"}, "run_times": {"this_property": ["Our DFT code, r²SCAN single point with Bader charges (24 atoms, 84 k-points): 55 s on 16 vCPUs (Intel Xeon)."]}}